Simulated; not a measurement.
{"property": "formation energy and charge levels of a defect in a 2D semiconductor or insulator", "host": "monolayer SnSe₂ (1T)", "formula": "SnSe2", "defect": "an interstitial of Ni inside the layer", "symbol": "Ni_i", "series": ["Interstitials in monolayer SnSe₂, with what is put in changing", "Monolayers with Ni as an interstitial, with the host changing"], "method": "Plane-wave PAW DFT in our DFT code, on a free-standing monolayer that repeats only in its plane, with no symmetry and no vibrations. r²SCAN+rVV10 made 83 rough relaxations in a cell of 36 sites at one k-point, from different sites, remade bonds, random moves and net spins, and from the lowest neutral shapes among 120 relaxations in a learned potential. The search had no starts from the learned potential PET-MAD. In 3,051 other cases its starts gave a neutral form over 0.1 eV (4% of a typical gap) below the other first starts' in 1.0%, and such a form of another defect in 2.4%. That test covered only neutral states. r²SCAN+rVV10 relaxed the lowest few at each charge in the main cell of 108 sites at Γ, and HSE06, which has no dispersion here, relaxed the lowest few of those, and each charge's shape at the next. r²SCAN+rVV10 also tried HSE06's lowest. rev-vdW-DF2 relaxed only r²SCAN+rVV10's lowest, or failing that HSE06's. Each of these three functionals has its own lattice, which is held. Forces were brought under 0.025 eV/Å. The charges from −2 to +2 were tried. The screened hybrid is a single point on HSE06's structure. It is r²SCAN with a share of exact exchange that follows the sheet's calculated screening, from 10% at short range to 100% at long range. Spin–orbit coupling is only in the values that name it, which are single points with any moment along the normal. Each listed charge's lowest state in the main cell was tested by our DFT code's search for lower electronic states. A charged cell is corrected to a lone defect by our own form of the dielectric-slab correction (after Komsa and others, Phys. Rev. X 4, 031044), with r²SCAN+rVV10's static polarisabilities and the far atoms' potentials.", "lab_check_and_known_error": "This kind missed its lab check for levels, sites and ionisation energies, and passed it for the type of doping. The levels were measured by tunnelling in Mo and W dichalcogenides on substrates, while these sheets are free, and are themselves uncertain by 0.1 to 0.35 eV. With spin–orbit shifts added, HSE06's one-electron levels missed 21 measured depths by 0.30 eV on average (14% of the gap, against a mark of 10%), mostly by being shallower, and ordered 87% of clearly different pairs rightly. Its charge transition levels missed 12 by 0.29 eV (15%), the screened hybrid's by 0.27 (14%), and both ordered only 55% rightly. HSE06 had the measured type of doping in 24 of 26 cases, and the site, shape or spin in 10 of 14, some of them measured on thicker crystals, and two hosts' ionisation energies missed by 3% on average. Before doubtful measurements were set aside those were 25 of 29, 10 of 15 and, for three hosts, 6%. No formation energy was checked against a measurement. In r²SCAN+rVV10, and mostly in Mo and W dichalcogenides, a cell about twice as large moved formation energies and levels by 0.02 eV on average (under 1% of the mean energy or gap), though a shallow carrier's can move by 0.2. In that functional VASP repeated 49 formation energies to 0.02 eV on average (0.7% of their mean size), and 99 levels to under 0.01 eV (0.3% of the gap). In 59 cases from across this kind, a search with three times the starts found an HSE06 state that was over 0.1 eV lower (4% of a typical gap) at 10 of 195 charges, by up to 0.85 eV, though at none in a Mo or W dichalcogenide.", "definitions": "A defect counts as named while its guests stay near their sites and no other atom leaves its own by most of a bond. Other defects of the same atoms, such as swaps, weren't searched in full. Charge transition levels are thermodynamic, between the lowest shapes and spins found at each charge, and include the weakly screened energy of charging a sheet in vacuum. Of the band gaps, only the screened hybrid's and G₀W₀'s have that energy too, so a level just beyond another method's edge (a negative depth) can be inside a free sheet's gap. The screened hybrid's depths can be a few tenths of an eV too large, as its gap is mostly wider than G₀W₀'s and lacks spin–orbit coupling. A substrate or a dielectric would narrow the gap, and make donors and acceptors shallower. A carrier spreads over the cell if its mean weight on the outer half of the atoms is over 60% of that on all. A charge that is only such a carrier isn't counted, and a method that doesn't hold a charge has no value for its levels. A defect that is positive at mid-gap acts as a donor, and one that is negative as an acceptor, while a neutral one may still be a deep trap. There two charges are given where a level lies within 0.1 eV, and a neutral defect's spread carrier counts as given up. The screening length is 2π times the in-plane polarisability. One-electron levels are Kohn–Sham eigenvalues above that method's valence band, aligned by the far atoms with no charge correction. They're among the ten bands on either side of the last filled one, less those that spread over the cell. Without spin or spin–orbit coupling each holds two electrons. HSE06's solid reservoirs have r²SCAN+rVV10's cells, which are scaled to its own minimum unless they hold layers, chains or molecules. In a limit that is rich in one of the host's elements, the monolayer sets the other's, and no further compound is considered. A method in which the monolayer is unstable against its elements has no such limits. Heights count from the bent sheet, and nearest atoms are in Å from the defect's middle, with z along the normal. Moments are Hirshfeld's. A small v is a vacancy.", "notes": ["The functionals differ over magnetic metals, and HSE06 suits them least, so formation energies from metallic Ni are less sure, though the levels don't rest on that. In HSE06, r²SCAN+rVV10 and rev-vdW-DF2 that metal has 0.9, 0.7 and 0.6 μB, and a cohesion of 3.4, 4.8 and 4.9 eV an atom.", "In HSE06 and r²SCAN+rVV10 neutral Ni_i is metastable, since the same atoms are lower as another defect, which is described at the end. No barrier between them was calculated, and no other neutral value is of that form.", "Ni_i(+2) is counted, in r²SCAN+rVV10 and the runs that start from it, with a net spin of 0 μB and another shape. There: One Ni lies 0.56 Å from the sheet's middle plane, in line with a site of Se on the sheet's far side along the normal, with 4 Se at 2.39, 2.47 (×2) and 2.56 Å and 3 Sn at 2.48, 2.53 and 2.67 Å. Of the host's atoms, these have drawn together: Se–Se from 3.82 to 2.42 Å. Of the host's atoms, these have drawn apart: Se–Sn from 2.71 to 3.18 Å, Se–Sn from 2.71 to 3.36 Å, Se–Sn from 2.71 to 3.46 Å and Se–Sn from 2.71 to 3.68 Å. The sheet bends by 0.3 Å across the cell.", "Ni_i(+2) has another spin within 0.05 eV in HSE06, so its spin is undecided.", "Ni_i(+1) is counted, in r²SCAN+rVV10 and the runs that start from it, with another shape. There: One Ni lies 0.45 Å from the sheet's middle plane, in line with a site of Se on the sheet's far side along the normal, with 4 Se at 2.29, 2.42 (×2) and 2.67 Å and 3 Sn at 2.45 and 2.57 (×2) Å. Of the host's atoms, these have drawn apart: Se–Sn from 2.71 to 3.24 Å and Se–Sn from 2.71 to 3.25 Å. The sheet bends by 0.2 Å across the cell.", "At the charge -1, r²SCAN+rVV10 didn't hold a further electron at the defect.", "At the charge -2, r²SCAN+rVV10 didn't hold a further electron at the defect.", "In the screened hybrid the charge +2 isn't listed as stable, since it's the lowest only at Fermi levels where the perfect sheet itself traps carriers, or within 0.05 eV of those."], "host_values": {"lattice_constants_Å": {"HSE06": [3.823], "r²SCAN+rVV10": [3.815], "rev-vdW-DF2": [3.848]}, "bonds_in_HSE06_Å": {"Sn–Se": [2.7]}, "band_gap_eV": {"HSE06": 1.52, "screened hybrid": 2.36, "r²SCAN+rVV10": 1.1, "rev-vdW-DF2": 0.71, "r²SCAN+rVV10 with spin–orbit coupling": 1.08, "G₀W₀ from r²SCAN, on HSE06's structure": 2.19}, "valence_band_from_the_vacuum_eV": {"HSE06": -6.58, "screened hybrid": -7.05, "r²SCAN+rVV10": -6.34, "rev-vdW-DF2": -6.17, "r²SCAN+rVV10 with spin–orbit coupling": -6.29}, "static_screening_length_in_r²SCAN+rVV10_Å": 57.8, "carriers_trapped_by_the_perfect_sheet": {"about": "In the same cells and methods, the sheet with no defect was searched for a pair of holes or of electrons that traps itself, from joined atoms and broken bonds, and in HSE06 for a single carrier, from a few distortions. A positive depth means that they are lower trapped than in the band, and a negative one that the state is metastable. No barrier to trapping was calculated, and none of this was checked against a measurement.", "states": [{"carriers": "two holes", "structure_in_HSE06": "Of the host's atoms, these have drawn together: Se–Se from 3.82 to 2.39 Å. Of the host's atoms, these have drawn apart: Se–Sn from 2.70 to 3.85 Å (×2). The sheet bends by 0.2 Å across the cell.", "transition": "(+2/0)", "above_the_valence_band_eV": {"HSE06": -0.08, "screened hybrid": 0.24, "r²SCAN+rVV10": -0.44}}]}, "formation_energy_eV_per_formula_unit": {"HSE06": -1.22, "r²SCAN+rVV10": -1.11, "rev-vdW-DF2": -0.81}}, "formation_energy_when_neutral_eV": {"caution": "Some of these results are doubtful; see the notes after them.", "from fcc Ni": {"HSE06": 0.5, "r²SCAN+rVV10": 0.62, "rev-vdW-DF2": 0.39}, "notes_on_the_results": {"caution": ["At the charge 0 the same atoms were 0.3 eV lower as another defect, in HSE06, which isn't counted."]}}, "energy_released_as_the_free_neutral_atom_joins_the_sheet_eV": {"HSE06": 2.87, "r²SCAN+rVV10": 4.23, "rev-vdW-DF2": 4.49}, "charge_with_the_Fermi_level_at_mid_gap": {"HSE06": "+1 or 0", "screened hybrid": "0", "r²SCAN+rVV10": "0", "rev-vdW-DF2": "0"}, "charges_stable_within_the_gap": {"HSE06": [1, 0], "screened hybrid": [1, 0]}, "charge_transition_levels": [{"transition": "(+2/+1)", "caution": "Some of these results are doubtful; see the notes after them.", "from_the_vacuum_eV": {"HSE06": -6.94, "screened hybrid": -7.0, "r²SCAN+rVV10": -6.84, "rev-vdW-DF2": -6.61, "r²SCAN+rVV10 with spin–orbit coupling": -6.84}, "above_the_valence_band_eV": {"HSE06": -0.36, "screened hybrid": 0.05, "r²SCAN+rVV10": -0.5, "rev-vdW-DF2": -0.44, "r²SCAN+rVV10 with spin–orbit coupling": -0.54}, "below_the_conduction_band_eV": {"HSE06": 1.89, "screened hybrid": 2.31, "r²SCAN+rVV10": 1.61, "rev-vdW-DF2": 1.15, "r²SCAN+rVV10 with spin–orbit coupling": 1.62}, "notes_on_the_results": {"caution": ["In HSE06 and the screened hybrid the perfect sheet's own level for trapped holes is deeper than this one or within 0.2 eV of it, so in this step the defect holds them little better, if at all. At the charge +2, r²SCAN+rVV10 has another shape or spin than HSE06, and rev-vdW-DF2 starts from that. At the charge +1, r²SCAN+rVV10 has another shape or spin than HSE06, and rev-vdW-DF2 starts from that."]}}, {"transition": "(+1/0)", "caution": "Some of these results are doubtful; see the notes after them.", "from_the_vacuum_eV": {"HSE06": -5.76, "screened hybrid": -6.02, "r²SCAN+rVV10": -6.14, "rev-vdW-DF2": -6.16, "r²SCAN+rVV10 with spin–orbit coupling": -6.13}, "above_the_valence_band_eV": {"HSE06": 0.82, "screened hybrid": 1.02, "r²SCAN+rVV10": 0.19, "rev-vdW-DF2": 0.02, "r²SCAN+rVV10 with spin–orbit coupling": 0.17}, "below_the_conduction_band_eV": {"HSE06": 0.7, "screened hybrid": 1.34, "r²SCAN+rVV10": 0.91, "rev-vdW-DF2": 0.7, "r²SCAN+rVV10 with spin–orbit coupling": 0.91}, "notes_on_the_results": {"caution": ["At the charge +1, r²SCAN+rVV10 has another shape or spin than HSE06, and rev-vdW-DF2 starts from that. At the charge 0 the same atoms were 0.3 eV lower as another defect, in HSE06, which isn't counted."]}}], "agreement_of_the_methods": "HSE06, r²SCAN+rVV10 and rev-vdW-DF2 agree on the sign of the formation energy from the elements, and span 0.23 eV, or 37% of the largest. HSE06, screened hybrid, r²SCAN+rVV10 and rev-vdW-DF2 agree on its charge at mid-gap, though a level lies close to there. From the vacuum, the 4 functionals' (+2/+1) levels span 0.39 eV, or 26% of HSE06's gap. From the vacuum, the 4 functionals' (+1/0) levels span 0.40 eV, or 26% of HSE06's gap.", "states": [{"charge": 2, "method": "HSE06", "net_spin_μB": 2, "structure": "One Ni lies 1.38 Å from the sheet's middle plane, in a hollow, with 4 Se at 2.24, 2.42 (×2) and 2.72 Å and 3 Sn at 2.74 (×2) and 3.07 Å. Of the host's atoms, these have drawn apart: Se–Sn from 2.70 to 3.36 Å and Se–Sn from 2.70 to 3.37 Å. The sheet bends by 0.2 Å across the cell.", "largest_moments_μB": ["Ni 1.32", "Se 0.37", "Se 0.12", "Se 0.06", "Se 0.05"], "Bader_charges_e": ["Ni +0.49"], "one_electron_levels_in_the_gap_eV": {"HSE06": ["1.26: down, empty, 64% on Se, 19% on Sn, 17% on Ni"], "r²SCAN+rVV10 with spin–orbit coupling": ["0.18 (×2): filled"]}, "charge_correction_eV": 2.2, "nearest_atoms": ["Ni 0.00 0.00 -1.49", "Se 0.00 2.16 -2.09", "Se -1.88 -1.52 -1.69", "Se 1.87 -1.53 -1.69", "Se 0.00 -0.32 1.21", "Sn 2.21 0.68 -0.05", "Sn -2.22 0.67 -0.04", "Sn -0.01 -2.73 -0.09"], "next_states_found": [{"higher_by_eV": {"HSE06": 0.04}, "net_spin_μB": 0, "structure": "One Ni lies 0.58 Å from the sheet's middle plane, in line with a site of Se on the sheet's far side along the normal, with 4 Se at 2.41, 2.47 (×2) and 2.56 Å and 3 Sn at 2.46, 2.54 and 2.72 Å. Of the host's atoms, these have drawn together: Se–Se from 3.82 to 2.39 Å. Of the host's atoms, these have drawn apart: Se–Sn from 2.70 to 3.19 Å, Se–Sn from 2.70 to 3.20 Å, Se–Sn from 2.70 to 3.36 Å, Se–Sn from 2.70 to 3.47 Å and Se–Sn from 2.70 to 3.76 Å. The sheet bends by 0.3 Å across the cell."}, {"higher_by_eV": {"HSE06": 0.06}, "net_spin_μB": 0, "structure": "One Sn lies 1.17 Å along the normal and 0.56 Å sideways from a site of Sn, with 4 Se at 2.50 (×2), 2.60 and 2.67 Å and 1 Ni at 2.58 Å. From it, that site's other neighbours are 2 Se at 3.93 Å. One Ni lies 1.05 Å along the normal and 0.60 Å sideways from a site of Sn, with 4 Se at 2.27 (×2), 2.37 and 2.46 Å and 1 Sn at 2.58 Å. The sheet bends by 0.3 Å across the cell."}]}, {"charge": 1, "method": "HSE06", "net_spin_μB": 1, "structure": "One Ni lies 1.08 Å from the sheet's middle plane, in a hollow, with 4 Se at 2.35 (×2), 2.55 and 2.74 Å and 3 Sn at 2.46 and 2.88 (×2) Å. Of the host's atoms, these have drawn apart: Se–Sn from 2.70 to 3.45 Å (×2).", "largest_moments_μB": ["Ni 0.98"], "Bader_charges_e": ["Ni +0.34"], "one_electron_levels_in_the_gap_eV": {"HSE06": [], "r²SCAN+rVV10 with spin–orbit coupling": ["0.01: filled", "0.07 (×2): filled", "0.64: empty"]}, "charge_correction_eV": 0.56, "nearest_atoms": ["Ni 0.00 0.00 -1.13", "Se 1.47 -1.72 -1.77", "Se -0.76 2.13 -1.77", "Sn 1.69 0.98 0.37", "Se -0.50 -0.29 1.36", "Se -2.32 -1.34 -1.71", "Sn -0.49 -2.66 -0.15", "Sn -2.55 0.91 -0.15", "Se 3.31 1.91 -1.47"], "next_states_found": [{"higher_by_eV": {"HSE06": 0.19}, "net_spin_μB": 1, "structure": "One Ni lies 0.53 Å from the sheet's middle plane, with 4 Se at 2.30, 2.40 (×2) and 2.79 Å and 3 Sn at 2.47 and 2.69 (×2) Å. Of the host's atoms, these have drawn apart: Se–Sn from 2.70 to 3.49 Å (×2). The sheet bends by 0.2 Å across the cell."}]}, {"charge": 0, "method": "HSE06", "net_spin_μB": 0, "structure": "One Ni lies 0.62 Å from the sheet's middle plane, in line with a site of Se on the sheet's far side along the normal, with 4 Se at 2.44 and 2.47 (×3) Å and 3 Sn at 2.47 Å.", "Bader_charges_e": ["Ni +0.00"], "one_electron_levels_in_the_gap_eV": {"HSE06": ["0.08 (×2): filled, 87% on Se, 7% on Sn, 5% on Ni", "0.28 (×2): filled, 79% on Se, 12% on Ni, 9% on Sn"], "r²SCAN+rVV10 with spin–orbit coupling": ["0.00 (×2): filled", "0.10 (×2): filled", "0.14 (×2): filled", "0.23 (×2): filled", "0.31 (×2): filled"]}, "nearest_atoms": ["Ni 0.00 0.00 -0.52", "Se -0.01 0.01 1.92", "Se 1.92 -1.11 -1.59", "Sn 2.02 1.17 0.27", "Se -1.92 -1.11 -1.60", "Sn 0.00 -2.34 0.26", "Se -0.01 2.22 -1.60", "Sn -2.03 1.17 0.26"], "next_states_found": [{"higher_by_eV": {"HSE06": 0.26}, "net_spin_μB": 2, "structure": "One Ni lies 1.15 Å from the sheet's middle plane, in a hollow, with 4 Se at 2.35 (×2), 2.61 and 2.82 Å and 3 Sn at 2.44 and 2.94 (×2) Å. Of the host's atoms, these have drawn apart: Se–Sn from 2.70 to 3.44 Å (×2)."}]}], "lowest_neutral_shapes_of_the_search": [{"method": "r²SCAN+rVV10, roughly, in the small cell", "above_the_lowest_eV": 0.0, "net_spin_μB": 0, "structure": "One Ni lies 0.60 Å from the sheet's middle plane, in line with a site of Se on the sheet's far side along the normal, with 4 Se at 2.43, 2.45 (×2) and 2.49 Å and 3 Sn at 2.47 Å."}, {"method": "r²SCAN+rVV10, roughly, in the small cell", "above_the_lowest_eV": 0.95, "net_spin_μB": 2, "structure": "One Ni lies 1.02 Å from the sheet's middle plane, in a hollow, with 4 Se at 2.33 (×2), 2.53 and 2.59 Å and 3 Sn at 2.42, 2.80 and 2.86 Å. Of the host's atoms, these have drawn apart: Se–Sn from 2.71 to 3.27 Å and Se–Sn from 2.71 to 3.34 Å."}, {"method": "r²SCAN+rVV10, roughly, in the small cell", "above_the_lowest_eV": 1.55, "net_spin_μB": 0, "structure": "One Se lies 0.51 Å outwards and 1.23 Å sideways from a site of Se, with 1 Ni at 2.34 Å and 1 Se at 2.38 Å. From it, that site's other neighbours are 3 Sn at 3.17, 3.32 and 3.80 Å. One Ni lies 1.58 Å inwards and 0.36 Å sideways from a site of Se, with 3 Se at 2.34 and 2.45 (×2) Å and 3 Sn at 2.42, 2.50 and 2.53 Å. Of the host's atoms, these have drawn apart: Se–Sn from 2.71 to 3.35 Å, Se–Sn from 2.71 to 3.36 Å and Se–Sn from 2.71 to 3.66 Å. The sheet bends by 0.3 Å across the cell."}], "the_same_neutral_atoms_as_another_defect": {"lower_by_eV": {"HSE06": 0.29, "r²SCAN+rVV10": 0.28}, "method": "HSE06", "net_spin_μB": 0, "structure": "One Ni lies 0.10 Å beyond the sheet's outer plane of atoms, in line with a site of Sn along the normal, with 3 Se at 2.29 Å and 1 Sn at 2.36 Å. Of the host's atoms, these have drawn apart: Se–Sn from 2.70 to 3.29 Å (×2) and Se–Sn from 2.70 to 3.30 Å."}, "run_times": ["r²SCAN+rVV10 single point in our DFT code (36 atoms): 18 s on 4 vCPUs (AMD EPYC).", "r²SCAN+rVV10 rough relaxations of the search, up to eight in turn, in our DFT code, 17 runs (37 atoms): 66 to 1,388 s each on 4 vCPUs (AMD EPYC 9755).", "relaxations with a learned potential, and not DFT (37 atoms): 3 s on one shared H100.", "r²SCAN+rVV10 single point in our DFT code, 5 runs (108 to 109 atoms): 45 to 203 s each on 16 vCPUs (AMD EPYC, AMD EPYC 9755).", "r²SCAN+rVV10 relaxation in our DFT code, 12 runs (109 atoms): 228 to 591 s each on 16 vCPUs (AMD EPYC 9755, Intel Xeon 6975P-C).", "HSE06 single point in our DFT code (108 atoms): 14 s on one H200.", "HSE06 relaxation in our DFT code, 13 runs (109 atoms): 13 to 71 s each on one H100.", "r²SCAN+rVV10 search for a lower electronic state in our DFT code, 6 runs (109 atoms): 519 to 810 s each on 16 vCPUs (AMD EPYC 9755, Intel Xeon 6975P-C).", "HSE06 search for a lower electronic state in our DFT code, 5 runs (109 atoms): 55 to 140 s each on one H100.", "screened hybrid single point in our DFT code (108 atoms): 36 s on one H200.", "screened hybrid single point with a search for a lower electronic state in our DFT code, 3 runs (109 atoms): 59 to 166 s each on one H100.", "rev-vdW-DF2 single point in our DFT code (108 atoms): 47 s on 16 vCPUs (AMD EPYC).", "rev-vdW-DF2 relaxation with a search for a lower electronic state in our DFT code, 3 runs (109 atoms): 157 to 289 s each on 16 vCPUs (AMD EPYC 9755, Intel Xeon 6975P-C).", "r²SCAN+rVV10 spin–orbit single point in our DFT code (108 atoms): 14 s on one H200.", "r²SCAN+rVV10 spin–orbit single point with a search for a lower electronic state in our DFT code, 3 runs (109 atoms): 22 to 41 s each on one H100."]}